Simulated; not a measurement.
{"formula": "Fe2HfF8", "space_group": "I-42m", "property": "electric field gradients and quadrupole couplings", "method": {"name": "r²SCAN+U (U = 2.5 eV on Fe)", "program": "dft", "known_error": "In our tests on 74 crystals, none a known magnet or with a U, 83 quadrupole couplings lay typically 10% from the measured ones, but small ones can be far off, and in four salts with nearly degenerate d orbitals Fe's Mössbauer splittings were mostly 1.6 to 3 times too large."}, "notes": ["The gradients are for atoms at rest. Vzz is the tensor's principal value of largest size. A coupling is the size of eQVzz/h, for the isotope's tabulated quadrupole moment Q (Stone, IAEA, INDC(NDS)-0833, 2021). A site's number counts its element's sites in the structure's order.", "Spin–orbit coupling is left out, which can move the gradients at and beside Hf. In our tests it moved some heavy elements' by next to nothing, and Bi's in Bi₂Se₃ by over half.", "The gradients are those of the magnetic state, whose order, uneven filling of the orbitals or slight distortion can give a site a gradient or an asymmetry that the structure's symmetry forbids. Where it makes a site's atoms differ, the largest is given. An NQR line leaves out the hyperfine field of that order, which would split it.", "The remaining notes are on the crystal's structure and ground state.", "In our tests on five chlorides and bromides, the gap in r²SCAN with a U was up to 1.5 eV too narrow. We have tested no fluoride, whose gap may be several eV too narrow.", "r²SCAN+U can choose the wrong magnetic order, or give one to a crystal that really has none."], "caution": "The crystal's structure or ground state is in some doubt; see the notes after the results.", "structure": {"cell": {"a": 4.954, "c": 10.591}, "sites": [["Fe", "4e", 0, 0, 0.3236], ["Hf", "2a", 0, 0, 0], ["F", "8i", 0.186, 0.186, 0.1694], ["F", "8i", 0.2294, 0.2294, 0.4363]], "relaxed_in": "r²SCAN+U (U = 2.5 eV on Fe)", "starting_structure": "a calculated one from the Open Quantum Materials Database"}, "values": {"sites": {"Fe": {"Vzz_1e21_V_per_m2": 18.7, "asymmetry": 0.27}, "Hf": {"Vzz_1e21_V_per_m2": 13.8, "asymmetry": 0.0, "Vzz_axis": "along c", "isotope": "177Hf", "quadrupole_coupling_size_MHz": 1125, "highest_NQR_line_MHz": 241}, "F1": {"Vzz_1e21_V_per_m2": -7.5, "asymmetry": 0.41}, "F2": {"Vzz_1e21_V_per_m2": 9.56, "asymmetry": 0.13}}}, "ground_state": {"method": "r²SCAN+U", "program": "dft", "energy_above_hull_meV_per_atom": 9, "magnetic_order": "antiferromagnetic"}, "notes_on_the_results": {"notes": ["The remaining notes are on the crystal's structure and ground state.", "The crystal's relaxation began in space group I-4 with 11 atoms in the primitive cell, and ended within 0.03 Å of the higher symmetry of space group I-42m.", "The electrons with a U may settle in several states, and this is the lowest that a search found in this cell."]}, "run_times": {"this_property": ["r²SCAN+U single point with electric field gradients (11 atoms, 288 k-points, spin-polarised): 71 s on 4 vCPUs (Intel Xeon)."]}}